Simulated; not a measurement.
{"series": "Crystals in P-62m with 1+2 Pd, 3 Y and 3 X in the primitive cell: Hall coefficients", "what_changes": "the element X, and at times its site or the structure's type", "about": "These values are gathered from the members' own records, and the series may have further members that aren't given here. A pair of members is compared in the methods that have both. The methods disagree on it if two put it in opposite orders, each by more than any stated margin, and it's otherwise too close to tell if one is within that margin. Signs are counted likewise. A percentage is null where the mean size is within the margin. Agreement between methods doesn't show that they're right.", "quantities": [{"quantity": "the mean weak-field Hall coefficient at 295 K, for equal mean free paths, in 1e-10 m³/C", "methods_and_checks": ["Plane-wave PAW DFT, on perfect crystals at zero pressure, some of which may really be disordered, or stable only at another pressure or temperature. The main method is r²SCAN. Every method takes the main one's 0 K lattice. The transport is semiclassical, and the scattering isn't calculated: all states are assumed to have equal paths. The mean is a third of the Hall tensor's trace, and is negative for electrons. Our Hall coefficients missed their lab check, which was fixed beforehand for equal paths. In 15 nonmagnetic compounds at room temperature, two of them silicides and none an aluminide, the main method's differed from the measured ones by a median 59%, with one sign wrong, and 5 of 14 elements' signs were wrong too. For equal times the compounds' differed by 57%, with no sign wrong. With the phonons' own scattering they differed by 39%, with no sign wrong, in the 14 that gave a value. Most of the measurements are of films or were read off figures, and three doubtful ones were left out. Other studies of three of our worst misses, which we looked for only afterwards, differ from those used by up to tenfold and lie nearer to ours, so these figures may overstate our errors up to twofold."], "members": [{"member": "YMgPd (P-62m)", "note": "In HSE06 the program warned of a possible lower state, with a gap or unpaired spins, though true metals can get that warning too. None was searched for. The mean Hall coefficient's sign depends on the scattering: r²SCAN's for equal paths is the opposite of that for equal times, and so may be wrong. In r²SCAN its bands' parts of the mean Hall coefficient for equal paths nearly cancel, so unequal scattering could change even its sign. In r²SCAN its ρλ differs 2.4-fold between directions, so a polycrystal's Hall coefficient can lie far from this mean. In r²SCAN the Hall tensor's terms change sharply with energy, which our row of energies may not resolve, so at 295 K it may be 10% off or more.", "r²SCAN": 0.077, "PBEsol": 0.415, "LAK": -1.16, "HSE06": -0.465, "r²SCAN with spin–orbit coupling": -0.229}, {"member": "YPdAl (P-62m)", "note": "In HSE06 the program warned of a possible lower state, with a gap or unpaired spins, though true metals can get that warning too. None was searched for. At 0 K, finer settings move r²SCAN's Hall tensor for equal paths by over 5% of its largest component. In r²SCAN its bands' parts of the mean Hall coefficient for equal paths nearly cancel, so unequal scattering could change even its sign. In r²SCAN its ρλ differs 2.3-fold between directions, so a polycrystal's Hall coefficient can lie far from this mean. In r²SCAN, PBEsol, LAK and r²SCAN with spin–orbit coupling the Hall tensor's terms change sharply with energy, which our row of energies may not resolve, so at 295 K it may be 10% off or more.", "r²SCAN": 0.468, "PBEsol": 0.653, "LAK": 0.318, "HSE06": 0.763, "r²SCAN with spin–orbit coupling": 0.663}, {"member": "YPdZn (P-62m)", "note": "In HSE06 the program warned of a possible lower state, with a gap or unpaired spins, though true metals can get that warning too. None was searched for. For a field along at least one axis, the Hall coefficient's sign depends on the scattering. In r²SCAN its ρλ differs 2.2-fold between directions, so a polycrystal's Hall coefficient can lie far from this mean.", "r²SCAN": -1.16, "PBEsol": -1.08, "LAK": -1.33, "HSE06": -1.34, "r²SCAN with spin–orbit coupling": -1.14}, {"member": "YPdIn (P-62m)", "note": "In HSE06 the program warned of a possible lower state, with a gap or unpaired spins, though true metals can get that warning too. None was searched for. At 0 K, finer settings move r²SCAN's Hall tensor for equal paths by over 5% of its largest component. In r²SCAN its ρλ differs 2.4-fold between directions, so a polycrystal's Hall coefficient can lie far from this mean.", "r²SCAN": 2.59, "PBEsol": 3.0, "LAK": 2.79, "HSE06": 2.83, "r²SCAN with spin–orbit coupling": 2.66}, {"member": "YPdTl (P-62m)", "note": "In HSE06 the program warned of a possible lower state, with a gap or unpaired spins, though true metals can get that warning too. None was searched for. In r²SCAN its bands' parts of the mean Hall coefficient for equal paths nearly cancel, so unequal scattering could change even its sign. In r²SCAN its ρλ differs 3.2-fold between directions, so a polycrystal's Hall coefficient can lie far from this mean. In PBEsol the Hall tensor's terms change sharply with energy, which our row of energies may not resolve, so at 295 K it may be 10% off or more.", "r²SCAN": 1.86, "PBEsol": 1.25, "LAK": 3.51, "HSE06": 2.95, "r²SCAN with spin–orbit coupling": -2.02}, {"member": "YPdPb (P-62m)", "note": "In r²SCAN its ρλ differs 4.2-fold between directions, so a polycrystal's Hall coefficient can lie far from this mean.", "r²SCAN": 8.83, "PBEsol": 8.23, "LAK": 9.34, "HSE06": 9.55, "r²SCAN with spin–orbit coupling": 5.63}], "agreement": {"margin": 0.05, "all methods": {"on_each_member's_sign": {"agree": 4, "disagree": 2}, "on_each_pair's_order": {"agree": 11, "disagree": 4}}, "PBEsol against r²SCAN": {"on_each_member's_sign": {"agree": 6, "disagree": 0}, "on_each_pair's_order": {"agree": 15, "disagree": 0}, "mean_difference": -0.0328, "mean_absolute_difference_as_percent_of_the_mean_size": 14.8, "mean_absolute_difference_in_changes_between_members_as_percent_of_their_mean_size": 13.6}, "LAK against r²SCAN": {"on_each_member's_sign": {"agree": 5, "disagree": 1}, "on_each_pair's_order": {"agree": 14, "disagree": 1}, "mean_difference": 0.134, "mean_absolute_difference_as_percent_of_the_mean_size": 26.1, "mean_absolute_difference_in_changes_between_members_as_percent_of_their_mean_size": 28.6}, "HSE06 against r²SCAN": {"on_each_member's_sign": {"agree": 5, "disagree": 1}, "on_each_pair's_order": {"agree": 14, "disagree": 1}, "mean_difference": 0.271, "mean_absolute_difference_as_percent_of_the_mean_size": 20.5, "mean_absolute_difference_in_changes_between_members_as_percent_of_their_mean_size": 18.5}, "r²SCAN with spin–orbit coupling against r²SCAN": {"on_each_member's_sign": {"agree": 4, "disagree": 2}, "on_each_pair's_order": {"agree": 12, "disagree": 3}, "mean_difference": -1.18, "mean_absolute_difference_as_percent_of_the_mean_size": 51.2, "mean_absolute_difference_in_changes_between_members_as_percent_of_their_mean_size": 51.8}}}, {"quantity": "the mean weak-field Hall coefficient at 295 K, for equal relaxation times, in 1e-10 m³/C", "methods_and_checks": ["Plane-wave PAW DFT, on perfect crystals at zero pressure, some of which may really be disordered, or stable only at another pressure or temperature. The main method is r²SCAN. Every method takes the main one's 0 K lattice. The transport is semiclassical, and the scattering isn't calculated: all states are assumed to have equal times. The mean is a third of the Hall tensor's trace, and is negative for electrons. Our Hall coefficients missed their lab check, which was fixed beforehand for equal paths. In 15 nonmagnetic compounds at room temperature, two of them silicides and none an aluminide, the main method's differed from the measured ones by a median 59%, with one sign wrong, and 5 of 14 elements' signs were wrong too. For equal times the compounds' differed by 57%, with no sign wrong. With the phonons' own scattering they differed by 39%, with no sign wrong, in the 14 that gave a value. Most of the measurements are of films or were read off figures, and three doubtful ones were left out. Other studies of three of our worst misses, which we looked for only afterwards, differ from those used by up to tenfold and lie nearer to ours, so these figures may overstate our errors up to twofold."], "members": [{"member": "YMgPd (P-62m)", "note": "In HSE06 the program warned of a possible lower state, with a gap or unpaired spins, though true metals can get that warning too. None was searched for. The mean Hall coefficient's sign depends on the scattering: r²SCAN's for equal paths is the opposite of that for equal times, and so may be wrong. In r²SCAN its bands' parts of the mean Hall coefficient for equal paths nearly cancel, so unequal scattering could change even its sign. In r²SCAN its ρλ differs 2.4-fold between directions, so a polycrystal's Hall coefficient can lie far from this mean. In r²SCAN the Hall tensor's terms change sharply with energy, which our row of energies may not resolve, so at 295 K it may be 10% off or more.", "r²SCAN": -3.51, "PBEsol": -2.54, "LAK": -4.43, "HSE06": -3.7, "r²SCAN with spin–orbit coupling": -3.85}, {"member": "YPdAl (P-62m)", "note": "In HSE06 the program warned of a possible lower state, with a gap or unpaired spins, though true metals can get that warning too. None was searched for. At 0 K, finer settings move r²SCAN's Hall tensor for equal paths by over 5% of its largest component. In r²SCAN its bands' parts of the mean Hall coefficient for equal paths nearly cancel, so unequal scattering could change even its sign. In r²SCAN its ρλ differs 2.3-fold between directions, so a polycrystal's Hall coefficient can lie far from this mean. In r²SCAN, PBEsol, LAK and r²SCAN with spin–orbit coupling the Hall tensor's terms change sharply with energy, which our row of energies may not resolve, so at 295 K it may be 10% off or more.", "r²SCAN": 1.58, "PBEsol": 1.99, "LAK": 1.37, "HSE06": 1.59, "r²SCAN with spin–orbit coupling": 1.71}, {"member": "YPdZn (P-62m)", "note": "In HSE06 the program warned of a possible lower state, with a gap or unpaired spins, though true metals can get that warning too. None was searched for. For a field along at least one axis, the Hall coefficient's sign depends on the scattering. In r²SCAN its ρλ differs 2.2-fold between directions, so a polycrystal's Hall coefficient can lie far from this mean.", "r²SCAN": -3.39, "PBEsol": -3.07, "LAK": -3.69, "HSE06": -3.73, "r²SCAN with spin–orbit coupling": -3.43}, {"member": "YPdIn (P-62m)", "note": "In HSE06 the program warned of a possible lower state, with a gap or unpaired spins, though true metals can get that warning too. None was searched for. At 0 K, finer settings move r²SCAN's Hall tensor for equal paths by over 5% of its largest component. In r²SCAN its ρλ differs 2.4-fold between directions, so a polycrystal's Hall coefficient can lie far from this mean.", "r²SCAN": 5.59, "PBEsol": 6.41, "LAK": 6.06, "HSE06": 5.92, "r²SCAN with spin–orbit coupling": 6.37}, {"member": "YPdTl (P-62m)", "note": "In HSE06 the program warned of a possible lower state, with a gap or unpaired spins, though true metals can get that warning too. None was searched for. In r²SCAN its bands' parts of the mean Hall coefficient for equal paths nearly cancel, so unequal scattering could change even its sign. In r²SCAN its ρλ differs 3.2-fold between directions, so a polycrystal's Hall coefficient can lie far from this mean. In PBEsol the Hall tensor's terms change sharply with energy, which our row of energies may not resolve, so at 295 K it may be 10% off or more.", "r²SCAN": 6.39, "PBEsol": 7.02, "LAK": 6.83, "HSE06": 6.46, "r²SCAN with spin–orbit coupling": 5.19}, {"member": "YPdPb (P-62m)", "note": "In r²SCAN its ρλ differs 4.2-fold between directions, so a polycrystal's Hall coefficient can lie far from this mean.", "r²SCAN": 8.69, "PBEsol": 8.08, "LAK": 8.0, "HSE06": 7.31, "r²SCAN with spin–orbit coupling": 3.69}], "agreement": {"margin": 0.05, "all methods": {"on_each_member's_sign": {"agree": 6, "disagree": 0}, "on_each_pair's_order": {"agree": 11, "disagree": 4}}, "PBEsol against r²SCAN": {"on_each_member's_sign": {"agree": 6, "disagree": 0}, "on_each_pair's_order": {"agree": 14, "disagree": 1}, "mean_difference": 0.423, "mean_absolute_difference_as_percent_of_the_mean_size": 12.9, "mean_absolute_difference_in_changes_between_members_as_percent_of_their_mean_size": 10.2}, "LAK against r²SCAN": {"on_each_member's_sign": {"agree": 6, "disagree": 0}, "on_each_pair's_order": {"agree": 15, "disagree": 0}, "mean_difference": -0.202, "mean_absolute_difference_as_percent_of_the_mean_size": 10.4, "mean_absolute_difference_in_changes_between_members_as_percent_of_their_mean_size": 11.1}, "HSE06 against r²SCAN": {"on_each_member's_sign": {"agree": 6, "disagree": 0}, "on_each_pair's_order": {"agree": 14, "disagree": 0, "too_close_to_tell": 1}, "mean_difference": -0.25, "mean_absolute_difference_as_percent_of_the_mean_size": 8.0, "mean_absolute_difference_in_changes_between_members_as_percent_of_their_mean_size": 10.6}, "r²SCAN with spin–orbit coupling against r²SCAN": {"on_each_member's_sign": {"agree": 6, "disagree": 0}, "on_each_pair's_order": {"agree": 12, "disagree": 3}, "mean_difference": -0.945, "mean_absolute_difference_as_percent_of_the_mean_size": 25.7, "mean_absolute_difference_in_changes_between_members_as_percent_of_their_mean_size": 35.2}}}, {"quantity": "the transverse magnetoresistance at 295 K, in 10 T and for a path of 10 nm, in %", "methods_and_checks": ["Plane-wave PAW DFT, on perfect crystals at zero pressure, some of which may really be disordered, or stable only at another pressure or temperature. The main method is r²SCAN. Every method takes the main one's 0 K lattice. The transport is semiclassical, and the scattering isn't calculated: all states are assumed to have equal paths. It's a mean over three axes at right angles, and has no lab check."], "members": [{"member": "YMgPd (P-62m)", "note": "In HSE06 the program warned of a possible lower state, with a gap or unpaired spins, though true metals can get that warning too. None was searched for.", "r²SCAN": 3.6, "PBEsol": 3.7, "LAK": 3.5, "HSE06": 3.6, "r²SCAN with spin–orbit coupling": 3.6}, {"member": "YPdAl (P-62m)", "note": "In HSE06 the program warned of a possible lower state, with a gap or unpaired spins, though true metals can get that warning too. None was searched for.", "r²SCAN": 2.7, "PBEsol": 2.5, "LAK": 2.7, "HSE06": 2.7, "r²SCAN with spin–orbit coupling": 2.6}, {"member": "YPdZn (P-62m)", "note": "In HSE06 the program warned of a possible lower state, with a gap or unpaired spins, though true metals can get that warning too. None was searched for.", "r²SCAN": 2.9, "PBEsol": 3.2, "LAK": 2.7, "HSE06": 2.8, "r²SCAN with spin–orbit coupling": 2.9}, {"member": "YPdIn (P-62m)", "note": "In HSE06 the program warned of a possible lower state, with a gap or unpaired spins, though true metals can get that warning too. None was searched for.", "r²SCAN": 3.3, "PBEsol": 3.3, "LAK": 2.9, "HSE06": 3.0, "r²SCAN with spin–orbit coupling": 3.0}, {"member": "YPdTl (P-62m)", "note": "In HSE06 the program warned of a possible lower state, with a gap or unpaired spins, though true metals can get that warning too. None was searched for.", "r²SCAN": 3.2, "PBEsol": 3.3, "LAK": 3.3, "HSE06": 3.1, "r²SCAN with spin–orbit coupling": 2.8}, {"member": "YPdPb (P-62m)", "r²SCAN": 1.4, "PBEsol": 1.4, "LAK": 1.4, "HSE06": 1.5, "r²SCAN with spin–orbit coupling": 0.84}], "agreement": {"margin": 0.01, "all methods": {"on_each_member's_sign": {"agree": 6, "disagree": 0}, "on_each_pair's_order": {"agree": 12, "disagree": 2, "too_close_to_tell": 1}}, "PBEsol against r²SCAN": {"on_each_member's_sign": {"agree": 6, "disagree": 0}, "on_each_pair's_order": {"agree": 14, "disagree": 0, "too_close_to_tell": 1}, "mean_difference": 0.05, "mean_absolute_difference_as_percent_of_the_mean_size": 4.1, "mean_absolute_difference_in_changes_between_members_as_percent_of_their_mean_size": 22.1}, "LAK against r²SCAN": {"on_each_member's_sign": {"agree": 6, "disagree": 0}, "on_each_pair's_order": {"agree": 13, "disagree": 1, "too_close_to_tell": 1}, "mean_difference": -0.1, "mean_absolute_difference_as_percent_of_the_mean_size": 4.7, "mean_absolute_difference_in_changes_between_members_as_percent_of_their_mean_size": 24.4}, "HSE06 against r²SCAN": {"on_each_member's_sign": {"agree": 6, "disagree": 0}, "on_each_pair's_order": {"agree": 14, "disagree": 1}, "mean_difference": -0.0667, "mean_absolute_difference_as_percent_of_the_mean_size": 3.5, "mean_absolute_difference_in_changes_between_members_as_percent_of_their_mean_size": 18.3}, "r²SCAN with spin–orbit coupling against r²SCAN": {"on_each_member's_sign": {"agree": 6, "disagree": 0}, "on_each_pair's_order": {"agree": 14, "disagree": 1}, "mean_difference": -0.227, "mean_absolute_difference_as_percent_of_the_mean_size": 8.0, "mean_absolute_difference_in_changes_between_members_as_percent_of_their_mean_size": 32.1}}}]}